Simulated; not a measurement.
{"formula": "Mn2Pd4Pt3", "space_group": "C2/m", "property": "Bader charges", "method": {"name": "r²SCAN, with Bader's analysis of the density", "program": "our DFT code", "known_error": "In our tests on over 100 crystals, our DFT code's and VASP's mean charges of an element differed by 0.01 e in the median, and by about 0.3 e at most, in perchlorates, where our DFT code's match a calculation with all the electrons."}, "notes": ["Sites are numbered by element in the order of the structure's list, and are given only where an element's atoms differ by 0.05 e or more.", "A Bader charge is not an oxidation state: in a salt it's usually smaller, and in an alloy it also counts how the atoms share the space.", "Our own script averages the atoms' charges, and gives any maximum of the density on a bond between two like atoms of a non-metal or metalloid to those atoms.", "Electrons between the atoms, as in an electride, count as an atom's unless the density has a maximum there.", "The values leave out spin–orbit coupling.", "The remaining notes are on the crystal's structure and ground state.", "r²SCAN can give a metal moments that are too large, or that the real one lacks, and can choose the wrong order."], "structure": {"cell": {"a": 8.696, "b": 3.944, "c": 8.253, "beta": 107.93}, "sites": [["Mn", "4i", 0.335, 0, 0.7783], ["Pd", "4i", 0.0045, 0, 0.6685], ["Pd", "4i", 0.3328, 0, 0.1084], ["Pt", "2a", 0, 0, 0], ["Pt", "4i", 0.3317, 0, 0.4472]], "relaxed_in": "r²SCAN", "starting_structure": "a calculated one from the Alexandria database"}, "values": {"mean_charges_e": {"Mn": 1.04, "Pd": -0.17, "Pt": -0.46}, "charges_of_unlike_sites_e": {"Pd1": -0.13, "Pd2": -0.21, "Pt1": -0.58, "Pt2": -0.4}, "mean_basin_volumes_Å3": {"Mn": 10.3, "Pd": 15.3, "Pt": 17.7}}, "ground_state": {"method": "r²SCAN", "program": "our DFT code", "energy_above_hull_meV_per_atom": 34, "magnetic_order": "antiferromagnetic"}, "run_times": {"this_property": ["Our DFT code, r²SCAN single point with Bader charges (9 atoms, 675 k-points, spin-polarised): 80 s on 16 vCPUs (AMD EPYC)."]}}